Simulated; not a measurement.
{"formula": "Ni5Pt4Cu", "space_group": "C2/m", "property": "magnetocrystalline anisotropy and orbital moments", "method": {"name": "r²SCAN with spin–orbit coupling, in the projected form, by second variation, summed by tetrahedra, without the spins' canting", "program": "dft", "known_error": "On 20 ferromagnetic metals in our tests, given their measured structures and orders, it had the measured easy direction for 16 and the anisotropy constant within a factor of two for 10, but another order can reverse its sign. r²SCAN has no unique form for spins that can tilt. On 60 random magnets with small cells, in the DFT code but with smearing, older PAW data and coarser k-meshes, the spin–orbit part in its multicollinear form, which we trust less, differed from the projected form's by a median of 21%, and had the other sign for 6."}, "notes": ["The anisotropy is for 0 K, and includes the dipolar energy. We haven't tested the orbital moments against measurements.", "An element's sites are numbered as they come in the structure.", "The remaining notes are on the crystal's structure and ground state.", "r²SCAN can give a metal moments that are too large, or that the real one lacks, and can choose the wrong order."], "caution": "Some of these results are doubtful; see the notes after them.", "values": {"anisotropy_constant_MJ_per_m3": 0.11, "anisotropy_energy_meV_per_magnetic_atom": 0.018, "easy_axis": "b", "hard_axis": "[4 0 −1]", "direction_is_clear_of_the_k_point_error": false, "spin_magnetisation_T": 0.51, "orbital_moments_μB": {"spins along b": {"Ni1": 0.055, "Ni2": 0.029, "Ni3": 0.008, "Pt1": 0.086, "Pt2": 0.094, "Cu": -0.004}, "spins along [0.13 0 1]": {"Ni1": 0.012, "Ni2": 0.044, "Ni3": 0.048, "Pt1": 0.069, "Pt2": 0.086, "Cu": -0.004}}}, "structure": {"cell": {"a": 13.409, "b": 3.751, "c": 5.225, "beta": 104.04}, "sites": [["Ni", "2a", 0, 0, 0], ["Ni", "4i", 0.1974, 0, 0.1014], ["Ni", "4i", 0.4022, 0, 0.7003], ["Pt", "4i", 0.2006, 0, 0.6048], ["Pt", "4i", 0.4034, 0, 0.1869], ["Cu", "2c", 0, 0, 0.5]], "relaxed_in": "r²SCAN", "starting_structure": "a calculated one from the Alexandria database"}, "ground_state": {"method": "r²SCAN", "program": "dft", "energy_above_hull_meV_per_atom": 20, "magnetic_order": "ferromagnetic"}, "notes_on_the_results": {"notes": ["Spin–orbit coupling is added to the collinear state by second variation. In r²SCAN the spin moments within atomic spheres are Ni1 0.88, Ni2 0.98, Ni3 0.93, Pt1 0.32, Pt2 0.31 μB. The magnetic atoms are taken to be those of Ni1, Ni2 and Ni3.", "The easiest direction comes out as b. Spins along [0.13 0 1] cost 0.018 meV per magnetic atom more, and along [4 0 −1], the hardest, 0.584. The barrier between the first two is K = 0.111 MJ/m³, to within about 0.117 from the k-points and how they are summed. K is too near its error, so which direction is easier isn't settled.", "In meV per magnetic atom, the energy along [0.13 0 1] less that along b is made of +0.0335 from spin–orbit coupling in second variation with smearing, −0.0175 from removing the smearing and +0.0017 from the dipolar fields between the atoms (without a sample's shape). Half the change in each element's spin–orbit energy is Ni −0.1696, Pt +0.2240, Cu +0.0030. That splits what two elements cause together equally between them, and would add up to the first part if second order were exact. The shares leave out what removing the smearing adds, so they are at best a rough guide to which element causes the anisotropy.", "Orbital moments are means over a site's atoms, projected on orthogonalised (Löwdin) atomic orbitals, in second variation, and positive where parallel to the atom's spin.", "The anisotropy field 2|K|/M would be 0.55 T and the hardness 0.73, but no field, magnetic hardness or energy product is given as a value, since K's sign isn't settled.", "The elements' parts nearly cancel, so second variation may be far off a self-consistent result.", "The dipolar part is summed over the spin density of the run without spin–orbit coupling. It leaves out each atom's field on itself, taking an atom to be all the points that lie nearest to it. With touching spheres as the atoms, it would be +0.0016 meV per magnetic atom, in place of +0.0017.", "In its projected form, r²SCAN sees the spin density only along the direction that is being tested, so a tilt of the spins away from that direction has no exchange field. Symmetry lets the spins cant when they lie along some of these directions. The projected form leaves out the energy of that canting, which can exceed the whole anisotropy, and reverse its sign.", "The finest k-mesh has 9,072 points. The directions' energies are summed on it by tetrahedra, which have no smearing but converge more slowly with the k-mesh. The density, the spin and orbital moments and the elements' shares have a Gaussian smearing of 0.1 eV. The PAW data and the cutoff, of 627 eV, are the defaults of the DFT code."]}, "run_times": {"this_property": ["r²SCAN single point (10 atoms, 336 k-points, spin-polarised): 66 s on 8 vCPUs (Intel Xeon).", "NumPy and SciPy, dipolar sum over the spin density: 6 s on 8 vCPUs (Intel Xeon).", "r²SCAN single point with force-theorem magnetic anisotropy, continued from the converged state, 2 runs (10 atoms, 336 k-points, spin-polarised): 14 min (2,688-point k-mesh for the non-self-consistent bands) and 34 min (9,072-point k-mesh for the non-self-consistent bands) on 8 vCPUs (Intel Xeon).", "Together these used 6.7 vCPU-hours."]}}